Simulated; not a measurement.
{"formula": "CaZn2Ga2", "space_group": "I4/mmm", "property": "orbital make-up of the electronic states", "method": {"name": "r²SCAN, with Löwdin's projections of the states", "program": "our DFT code", "known_error": "In our tests on 61 crystals, our DFT code and VASP agreed within 0.05 eV on a centre and 1 point on a share nine times in ten, but another choice of orbitals often changes a share by 10 to 60% of itself, and typically moves a centre by 0.1 eV, or by 0.3 for an early metal's d and 0.7 for a metal's p."}, "notes": ["Our DFT code projects the states on free atoms' orbitals, made orthogonal by Löwdin's method, and our own script averages over energy, so counts and shares are approximate.", "A shell's centre is the mean energy of the middle 80% of its filled states, over all its element's atoms, and its marks are the means around their 10% and 90% points. Its count includes its share of the bonds, so a formally empty shell has one too.", "In our tests against measurement (in arXiv:1505.05245 and arXiv:2007.11150), r²SCAN put the d states of Zn and Cd 1.6 to 3.2 eV too high.", "Energies are from the Fermi level, and states are counted down to −17 eV. A shell may have gaps between its marks, so its centre is a mean and needn't be a level. Weight in a distant band can pull a mark far out, and the centre too.", "Densities of states are of both spins, and are converged to about 5%, except beside narrow peaks and in dips. Those at the Fermi level are averaged over about 0.1 eV, so beside a steep edge they take in its tail.", "The rest of the states lies in shells that aren't named, such as most elements' outer s, or in no orbital, as between the atoms. Most metals' empty p shells aren't projected on, so their neighbours' counts and shares take in part of that weight.", "The empty d shell of Ca is projected on for the shares, and not for the counts.", "The d shell of Ca is wide enough to take in part of the neighbours' states, so its weight at the Fermi level can be too high."], "structure": {"cell": {"a": 4.188, "c": 10.725}, "sites": [["Ca", "2a", 0, 0, 0], ["Zn", "4d", 0, 0.5, 0.25], ["Ga", "4e", 0, 0, 0.3845]], "relaxed_in": "r²SCAN", "starting_structure": "a calculated one from the Alexandria database"}, "values": {"filled_shells": {"Zn 3d": {"electrons_per_atom": 10.0, "centre_eV": -7.47, "lower_mark_eV": -7.9, "upper_mark_eV": -7.2}, "Ga 4s": {"electrons_per_atom": 1.4, "centre_eV": -6.58, "lower_mark_eV": -9.1, "upper_mark_eV": -2.1}, "Ga 4p": {"electrons_per_atom": 3.2, "centre_eV": -2.59, "lower_mark_eV": -6.8, "upper_mark_eV": -0.5}}, "states_at_the_fermi_level_per_eV_per_atom": 0.31, "mean_states_per_eV_per_atom_in_ranges_from_the_fermi_level": {"−1.5 to 0 eV": 0.43, "−0.3 to 0 eV": 0.35, "0 to 0.3 eV": 0.28, "0 to 1.5 eV": 0.21}, "shares_at_the_fermi_level_percent": {"Ga 4p": 61, "Ca 3d": 20, "Ga 4s": 5, "Zn 3d": 2, "the rest": 12}, "states_at_the_fermi_level_per_eV_per_atom_of_its_element": {"Ca 3d": 0.31, "Zn 3d": 0.014, "Ga 4s": 0.035, "Ga 4p": 0.47}}, "ground_state": {"method": "r²SCAN", "program": "our DFT code", "energy_above_hull_meV_per_atom": 0, "magnetic_order": "none"}, "notes_on_the_results": {"notes": ["Within 1.5 eV of the Fermi level the density of states, per eV and atom and averaged over about 0.1 eV, is highest (0.52) at −1.10 eV. Within 1.5 eV of the Fermi level it is lowest (0.14) at +1.25 eV."]}, "run_times": {"this_property": ["Our DFT code, r²SCAN single point with density of states, 2 runs (5 atoms, 9×9×9 k-mesh, 17×17×17 k-mesh for the density of states): 30 to 31 s each on 4 vCPUs (AMD EPYC).", "Of these, the runs added for the analysis of the shells (methods run: r²SCAN) used 2.0 vCPU-minutes.", "Of these, the runs added for the analysis of the Fermi level (methods run: r²SCAN) used 2.1 vCPU-minutes.", "A calculation may also rest on runs that weren't added for it."]}}